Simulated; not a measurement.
{"formula": "EuScIn6", "space_group": "P4/mmm", "property": "electric field gradients and quadrupole couplings", "method": {"name": "r²SCAN", "program": "dft", "known_error": "In our tests on 74 crystals, none a known magnet or with a U, 83 quadrupole couplings lay typically 10% from the measured ones, but small ones can be far off, and in four salts with nearly degenerate d orbitals Fe's Mössbauer splittings were mostly 1.6 to 3 times too large."}, "notes": ["The gradients are for atoms at rest. Vzz is the tensor's principal value of largest size. A coupling is the size of eQVzz/h, for the isotope's tabulated quadrupole moment Q (Stone, IAEA, INDC(NDS)-0833, 2021). A site's number counts its element's sites in the structure's order.", "Spin–orbit coupling is left out, which can move the gradients at and beside Eu and In. In our tests it moved some heavy elements' by next to nothing, and Bi's in Bi₂Se₃ by over half.", "We haven't compared a gradient at Eu with measurement, so the known error doesn't cover it.", "The gradients are those of the magnetic state, whose order, uneven filling of the orbitals or slight distortion can give a site a gradient or an asymmetry that the structure's symmetry forbids. Where it makes a site's atoms differ, the largest is given. An NQR line leaves out the hyperfine field of that order, which would split it.", "The remaining notes are on the crystal's structure and ground state.", "r²SCAN puts Eu's filled 4f levels too high, which narrows the gap of a compound of divalent Eu or closes it, and its volume can be 5% too small.", "r²SCAN can choose the wrong magnetic order in a metal."], "caution": "Some of these results are doubtful; see the notes after them.", "structure": {"cell": {"a": 4.6, "c": 9.161}, "sites": [["Eu", "1a", 0, 0, 0], ["Sc", "1b", 0, 0, 0.5], ["In", "1c", 0.5, 0.5, 0], ["In", "1d", 0.5, 0.5, 0.5], ["In", "4i", 0, 0.5, 0.2606]], "relaxed_in": "r²SCAN", "starting_structure": "a guess, made by putting other elements into another crystal's structure, and relaxing or resizing it with learned potentials"}, "values": {"sites": {"Eu": {"Vzz_1e21_V_per_m2": 3.38, "asymmetry": 0.0, "isotope": "151Eu", "quadrupole_coupling_size_MHz": 73.8, "highest_NQR_line_MHz": 22.1}, "Sc": {"Vzz_1e21_V_per_m2": -1.15, "asymmetry": 0.0, "isotope": "45Sc", "quadrupole_coupling_size_MHz": 6.11, "highest_NQR_line_MHz": 1.31}, "In1": {"Vzz_1e21_V_per_m2": 9.36, "asymmetry": 0.0, "Vzz_axis": "along c", "isotope": "115In", "quadrupole_coupling_size_MHz": 175, "highest_NQR_line_MHz": 29.1}, "In2": {"Vzz_1e21_V_per_m2": 8.93, "asymmetry": 0.0, "Vzz_axis": "along c", "isotope": "115In", "quadrupole_coupling_size_MHz": 167, "highest_NQR_line_MHz": 27.8}, "In3": {"Vzz_1e21_V_per_m2": 10.2, "asymmetry": 0.04, "Vzz_axis": "at right angles to c", "isotope": "115In", "quadrupole_coupling_size_MHz": 190, "highest_NQR_line_MHz": 31.7}}}, "ground_state": {"method": "r²SCAN", "program": "dft", "energy_above_hull_meV_per_atom": 0, "magnetic_order": "antiferromagnetic"}, "notes_on_the_results": {"notes": ["By Löwdin's projections, In1's p orbital along the axis of Vzz holds 0.53 electrons, and the two across it 0.66 each on average; In2's p orbital along the axis of Vzz holds 0.59 electrons, and the two across it 0.77 each on average; In3's p orbital along the axis of Vzz holds 0.56 electrons, and the two across it 0.72 each on average. These counts move charge from anions to cations, so they compare only between sites with like neighbours, and to about 0.03 electron. In our tests an imbalance of under 0.2 electron followed the gradient poorly.", "At Eu and Sc, a coarser mesh of k-points may change the gradient by up to a quarter, or by 0.04 × 10²¹ V/m² where it is small."]}, "run_times": {"this_property": ["r²SCAN single point with electric field gradients, 2 runs (16 atoms, spin-polarised): 27 s (243 k-points) and 48 s (512 k-points) on 16 vCPUs (Intel Xeon).", "r²SCAN single point (16 atoms, 243 k-points, spin-polarised): 59 s on 16 vCPUs (Intel Xeon).", "Together these used 36 vCPU-minutes."]}}